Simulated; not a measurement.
{"step": "SiH2I* → SiHI* + H*", "face": "Cu(111)", "about": "Part of a network of reactions for the thermal atomic layer deposition of Cu on itself. The slab was cut from the crystal at rev-vdW-DF2's lattice (a = 3.608 Å), and is 6.2 Å thick, with its lowest 50% of atoms held. In rev-vdW-DF2's tests of this slab with Cl, CO and an adatom, a finer k-mesh than the energies' moved an energy of adsorption by up to 0.02 eV (1.4%), a wider cell (where the site was the same) by 0.03 eV (2.2%), and more held layers by 0.04 eV (3.0%), where the percentages are of those energies' mean size.", "method": "Plane-wave PAW DFT in our DFT code. rev-vdW-DF2 made the structures and vibrations, from starts that learned potentials proposed, and r²SCAN+rVV10, optB88-vdW and RPBE are single points on those structures. optB88-vdW is close kin to rev-vdW-DF2, so their agreement shows little, and RPBE has no dispersion, so it binds large fragments too weakly. A star marks what is adsorbed. Each fragment is alone in its cell on a clean face, where a film that grows is crowded and rough. Energies are electronic, with no zero-point energy unless they say so. The slab is Cu64, with its lowest 32 atoms held, in a cell of 0.90 nm² by 22.5 Å, with a dipole correction. Its k-mesh is 2×2 shifted for structures and 4×4 shifted for energies, which are extrapolated from a Gaussian smearing of 0.2 eV. Each energy had a search for lower electronic states. rev-vdW-DF2's also tested for a magnet, and the other methods have spin only where it found one. Wavenumbers are with the slab held still, so by the reduced mass the stretch of a bond to one of its atoms is too low, by up to about half where that atom is much the lighter. Reactants and products are each at their lowest found, and apart, from runs that aren't among those timed here. Atoms count as bonded within 1.22 times the sum of their covalent radii plus 0.1 Å, and hollows of different stacking aren't told apart.", "search": "The learned potential PET-MAD began 18 scans and 40 guesses with the bonds half made, and refined the lowest, which it also tried at 24 other places. Another learned potential climbed from 32 copies of the lowest tops. DFT tried 3 of the lowest paths, and a lower one may exist. Moves between sites and conformers are taken to be faster than the step. One calculator jumped between all these structures, which is the likely cause of any warning on its trajectory's energy.", "known_errors": ["Against 15 barriers of small molecules on Ru, Rh, Ir and NiAl, derived from measurements (three are those of functionals that match molecular beams, one of them RPBE), the mean absolute error was 0.41 eV (46% of the mean size) in rev-vdW-DF2, 0.50 (55%) in r²SCAN+rVV10, 0.35 (39%) in optB88-vdW and 0.16 (18%) in RPBE. On average rev-vdW-DF2 put the 7 from the gas 0.56 eV (77%) too low, the 5 splittings on the surface 0.29 eV (31%) too low and the 3 recombinations 0.28 eV (22%) too high. In rev-vdW-DF2, 29 differences between them of over 0.2 eV (0.87 on average) were 58% off, and 86% had the right sign. So rev-vdW-DF2 missed our pass mark (0.2 eV and 25%, with differences under 50% off and 85% right in sign). RPBE met it. Trends between faces are barely tested. No measured case had a halogen, a precursor or a large ligand, or was on Mo or a silicide.", "A random 162 steps were searched again on PET-MAD alone, about three times as hard and from another seed. In rev-vdW-DF2 its top was over 0.1 eV lower (about 14% of a typical barrier) in 24, and that much higher in 11. Only 10 of the lower ones were converged saddles that lead to the products, and those were at most 0.5 eV lower.", "As a test of the program alone, VASP made r²SCAN+rVV10 single points on the same structures for 1099 steps of smaller fragments without spin. Its barriers differed from our DFT code's by a mean 0.004 eV (0.6% of their mean size), and by at most 0.03."], "outcome": "The top is a saddle that was converged on DFT's forces, with a negative curvature along its mode. DFT relaxations from its two sides gave the structures before and after it. Those could stop at 0.05 eV/Å, so either may be a shelf and no true minimum.", "top_above_the_reactants_eV": {"rev-vdW-DF2": 0.7, "r²SCAN+rVV10": 0.7, "optB88-vdW": 0.77, "RPBE": 0.52, "range": "0.25 eV, 37% of their mean size (0.07 eV without RPBE)"}, "reaction_energy_eV": {"rev-vdW-DF2": 0.2, "r²SCAN+rVV10": 0.16, "optB88-vdW": 0.23, "RPBE": 0.19, "range": "0.07 eV, 36% of their mean size (0.07 eV without RPBE)", "signs": "agree"}, "rates": {"about": "By transition-state theory, at kT/h over the highest in free energy of the top and the two sides, with no tunnelling, diffusion or count of equivalent paths. Where two fragments meet, a constant is per site, and is to be multiplied by both coverages. The adsorbate's atoms vibrate harmonically on a rigid slab, with imaginary modes and those under 50 cm⁻¹ raised to that, which understates the entropy of what is loosely bound.", "°C": [200, 300, 400], "forward": {"rev-vdW-DF2_zero_point_change_to_the_top_eV": -0.07, "rev-vdW-DF2_prefactor_over_the_top_at_300_°C_per_s": "1.3e+12", "log10_rate_constant_per_s": {"rev-vdW-DF2": [5.4, 6.6, 7.4], "r²SCAN+rVV10": [5.4, 6.6, 7.4], "optB88-vdW": [4.7, 6.0, 6.9], "RPBE": [7.3, 8.1, 8.7], "range": [2.6, 2.1, 1.8], "range_without_RPBE": [0.7, 0.6, 0.5]}}, "backward": {"rev-vdW-DF2_zero_point_change_to_the_top_eV": -0.04, "rev-vdW-DF2_prefactor_over_the_top_at_300_°C_per_s": "4.3e+12", "log10_rate_constant_per_s": {"rev-vdW-DF2": [7.7, 8.6, 9.2], "r²SCAN+rVV10": [7.3, 8.2, 8.9], "optB88-vdW": [7.3, 8.3, 9.0], "RPBE": [9.5, 10.1, 10.5], "range": [2.2, 1.9, 1.6], "range_without_RPBE": [0.4, 0.4, 0.3]}}}, "in_rev-vdW-DF2": {"apart": {"SiH2I*": "Si to 3 Cu; I to 3 Cu", "H*": "H to 3 Cu", "SiHI*": "Si to 3 Cu; I to 1 Cu"}, "along_the_path": {"before": {"eV_against_the_top_on_the_structures_mesh": -0.24, "parting_Si1–H2_Å": 1.58, "bonded": "Si to 3 Cu; H to 1 Cu (×2)"}, "top": {"eV_against_the_top_on_the_structures_mesh": 0.0, "parting_Si1–H2_Å": 2.1, "bonded": "Si to 3 Cu; H to 1 Cu (×2)"}, "after": {"eV_against_the_top_on_the_structures_mesh": -0.15, "parting_Si1–H2_Å": 2.94, "bonded": "Si to 3 Cu; H to 3 Cu; H to 1 Cu"}}, "at_the_top": {"bonds_to_the_slab_Å": {"Si1–Cu(s)": [2.3, 2.3, 2.4], "H2–Cu(s)": [1.64], "H3–Cu(s)": [1.78]}, "own_bonds_Å": {"Si1–H3": 1.59, "Si1–I4": 2.47}, "bader_charge_e": -0.09, "bader_charges_e": {"Si1": 1.14, "H2": -0.25, "H3": -0.56, "I4": -0.42}, "work_function_eV": {"clean": 5.02, "with_it": 4.92}, "d_band_centre_of_the_bonded_atoms_when_clean_eV": -2.44, "largest_move_of_a_slab_atom_Å": 0.13, "wavenumbers_cm-1": "508i 20 21 89 176 205 418 450 595 895 1302 1615", "structure_Å": "Si1 0.00 0.00 1.76; H2 1.13 1.68 1.20; H3 1.41 -0.73 1.82; I4 -0.44 0.39 4.16; Cu(s) -1.27 -0.83 0.03; Cu(s) 1.40 -0.92 0.05; Cu(s) 0.02 1.49 0.01"}}, "run_times": ["a search for a fragment's poses with the learned potential PET-MAD (68 atoms): 163 s on 16 vCPUs (Intel Xeon).", "a search for a step's saddles with the learned potential PET-MAD (68 atoms): 941 s on 16 vCPUs (AMD EPYC).", "rev-vdW-DF2 search for a saddle and its ends in our DFT code, with the learned potential PET-MAD choosing the steps, 2 runs (68 atoms): 355 to 739 s each on 16 vCPUs (Intel Xeon).", "rev-vdW-DF2 relaxation of a slab in our DFT code (64 atoms): 33 s on 16 vCPUs (AMD EPYC).", "rev-vdW-DF2 single point on a slab in our DFT code, with a search for lower electronic states, 3 runs (64 to 68 atoms): 61 to 339 s each on 16 vCPUs (AMD EPYC, Intel Xeon).", "r²SCAN+rVV10 single point on a slab in our DFT code, with a search for lower electronic states, 2 runs (64 to 68 atoms): 156 to 207 s each on 16 vCPUs (AMD EPYC).", "optB88-vdW single point on a slab in our DFT code, with a search for lower electronic states, 2 runs (64 to 68 atoms): 51 to 82 s each on 16 vCPUs (AMD EPYC, Intel Xeon).", "RPBE single point on a slab in our DFT code, with a search for lower electronic states, 2 runs (64 to 68 atoms): 42 to 50 s each on 16 vCPUs (AMD EPYC).", "searches for saddles and their ends with a learned potential, and not DFT (68 atoms): 27 s on one shared H100.", "rev-vdW-DF2 force constants of an adsorbate by finite differences in our DFT code (68 atoms): 341 s on 16 vCPUs (AMD EPYC)."]}